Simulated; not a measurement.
{"film": "amorphous Ga–Zn oxide (Ga:Zn = 1:5)", "defect": "one H in an oxygen vacancy", "series": "Single H atoms in oxygen vacancies in amorphous Ga–Zn oxide (Ga:Zn = 1:5), from site to site", "method": "Plane-wave PAW DFT in our DFT code, at the one k-point (¼, ¼, ¼) and at the film's own fixed lattice. r²SCAN found the structures, with the middle of a smooth cutoff at 330 eV in the searches and then at 540 eV. HSE06, DD-PBE0 and HISS are single points at those structures, at 510 eV. DD-PBE0 has 1/ε∞ = 0.288 of exact exchange, by the film's calculated ε∞, and HISS is a double range-separated hybrid. An even number of electrons was relaxed without spin, and then tested for a lower magnetic state in r²SCAN, but in the hybrids only at saddles with a narrow gap. \"HSE06, relaxed\" is no single point, but has each structure converged again in HSE06. At each charge DFT relaxed starting structures about the site, and for a full shell that stayed there a learned potential proposed more. The lowest form at the site was taken, which needn't be the lowest in the cell. Where hops were searched, it then settled, step by step, into any lower minimum that it reaches with its electrons kept, either over less than 0.2 eV or, if that minimum is no hop away, by a way no higher than its lowest hop. Values are for the settled form unless they say otherwise. Only forms with the H on metal were searched, and a hydroxyl beside trapped electrons may lie lower. Further electrons count as the defect's if a metal within 4.2 Å of the H has a good share of them, so their trap may be a new bond beside it. Some starts at −1 moved metals or an O by 1 to 3 Å to make room for one, and how fast such a form arises is unknown. The learned potential followed up only the first round of those starts, and only where that gave a new or lower form. A formation energy has the Fermi level at the conduction edge, counts O from ½O₂ and H from ½H₂ at rest, and has Kumagai and Oba's correction for a charge's images. A level (q/q′) is the Fermi level at which those charges tie. Levels are counted from the same method's conduction edge in the perfect cell, with its atoms at rest, so a negative one is in the gap and a positive one in the band. That edge is at Γ, from a 2×2×2 mesh. Electrons that spread over more than a quarter of the atoms are the band's, and give no value. Atoms' shares and charges, lengths and harmonic wavenumbers are r²SCAN's. A free energy adds the ideal gas and three modes for each atom that comes or goes, and no other change in the film's vibrations or edges. To see whether the glass itself had relaxed, each full shell's form was undone, with any missing O put back in the best of up to 25 holes. A form one hop away wasn't, and may include such a gain. It's the end of one of the lowest few hops, and others may end lower. In, Ga and Zn count as bonded to O within 2.65, 2.35 and 2.5 Å, and to H within 2.45, 2.2 and 2.25. A bond to O is broken or made if it passes that by 0.15 Å on both sides. Coordinates are in Å from the O, the vacant site, the H or the middle of two H.", "film's_making": "The film is modelled by 7 cubic, periodic and stoichiometric cells of 150 atoms, with no surface and no hydrogen of their own. A learned potential cooled each from a melt, at 30 K/ps from 1,900 to 700 K, at no pressure. Most compositions were cooled more slowly, but those like this one then tend to crystallise. 1 more of this film's cells was dropped for beginning to crystallise. r²SCAN relaxed the cells to zero pressure, though a cube keeps a shear stress of about 1 GPa, and aged them: it put a vacancy (neutral, and +2) or a proton at each O, or a hydride beside each metal atom, relaxed, undid that and relaxed again, and kept any form that was over 0.04 eV lower with no O–O or metal–metal bond. A wider search can still find lower ones. A sputtered or ALD film isn't made so, and its structure may differ.", "known_errors": "At 34 sites r²SCAN's search was repeated with twice the effort and another seed. Of their 60 forms, 49 kept their energy within 0.05 eV. Seven came out lower, by up to 0.4 eV (about 30% of r²SCAN's gap), and four higher, by up to 0.75. Forms in five compositions were relaxed again in cells eight times as large, in r²SCAN at the lower cutoff and with no new search. Some bare vacancies then gave their electrons to the band, and fell by 0.4 to 1.5 eV (30% of r²SCAN's gap or more), so the small cell can hold forms that a film wouldn't. They were all three neutral ones whose filled level lay within 0.3 eV of the conduction edge, three of 13 from there to 0.7, and seven of nine at +1 within 0.6, but none of 13 deeper forms. With electrons kept at the defect, 39 levels moved by 0.05 eV (root mean square; 4% of that gap), and 81 formation energies by 0.06, but 20 others, in which more than five atoms move over 0.5 Å, by 0.18 (15%). At the same structures, 16 r²SCAN levels differed in VASP by 0.04 eV, and 40 formation energies by 0.07 (root mean squares; 3 and 5% of the gap). From each method's conduction edge, 29 levels lay on average 0.57 eV higher in r²SCAN than in the RPA with G₀W₀'s edge, and 0.40 higher in HSE06 (19 and 14% of G₀W₀'s gap). DD-PBE0's and HISS's differed from the RPA's by 2 and 5% of it (root mean squares), though their gaps are 17% wider. Those tests were made before starts that rearrange the film were added at −1. With about twice the starts, that form's energy then stayed within 0.05 eV at 11 of 16 sites, fell at two, by up to 0.7 eV (about half of r²SCAN's gap), and rose at three, by up to 0.5. In cells eight times as large, 20 forms with two electrons trapped beside one H were relaxed again too. Five of the nine whose filled level lay over r²SCAN's conduction edge or within 0.3 eV of it gave them to the band, but none of 11 deeper ones. With their electrons kept, their levels moved by 0.05 eV (root mean square; 3% of r²SCAN's gap). ", "lab_check": "We found no measured thermodynamic level or formation energy of this defect in an amorphous film, so those and their trends with composition are unchecked. In crystalline ZnO, r²SCAN makes H on an O site a shallow donor, as is observed. Five of hydrogen's harmonic wavenumbers in crystalline ZnO and In₂O₃ were 5.3% from measured ones in r²SCAN (root mean square, with the stretches' anharmonicity taken out), which just misses our bar of 5%. This defect's two were 8% low and 5% high. HSE06's gap of amorphous InGaZnO₄ is 21% under measured ones, and DD-PBE0's and HISS's are 8 to 9% over.", "cell": {"atoms": "Ga12 Zn60 O78", "side_Å": 12.29, "film's_density_g/cm³": 5.27}, "site": "cell 7, site 131 (GaZn3), an O that was chosen at random, apart from its cell's others", "that_O_in_the_perfect_film": {"its_metals_(and_how_many_O_each_has)": "Ga at 1.82 Å (4 O), Zn at 1.96 Å (4 O), Zn at 2.02 Å (4 O), Zn at 2.38 Å (4 O)", "Bader_charge_e": -1.3, "electron's_potential_energy_over_the_mean_at_O_eV": -0.24, "atoms_within_3.5_Å_xyz": "O 0.00 0.00 0.00; Ga 1.24 1.30 0.30; Zn -1.80 0.78 0.01; Zn 0.18 -1.82 -0.85; Zn 0.10 -1.42 1.90; O -0.78 -2.58 0.73; O 1.11 1.54 2.11; O -0.52 -1.39 -2.59; O 2.78 0.92 -0.69; O -1.96 1.31 1.88; O 2.04 -1.54 1.88; Ga -0.50 1.10 2.96; O -3.23 -0.45 -0.38; O 1.41 3.10 -0.32"}, "cell's_gap_eV": {"r²SCAN": 1.29, "HSE06": 2.47, "DD-PBE0": 3.54, "HISS": 3.37, "HSE06, relaxed": 2.52}, "calculated_static_permittivity_in_the_correction": 11.1, "charges": [{"charge": "+1", "starting_structures": "23", "hydrogen_is": "H on metal", "hydrogen": [{"nearest_O_Å": 2.781, "its_metals": "Ga at 1.61 Å (3 O), Zn at 1.76 Å (3 O)", "Bader_charge_e": -0.42}], "from_the_chosen_site_Å": 0.91, "film's_change": {"furthest_move": "O by 0.77 Å", "move_over_0.5_Å": "2 O and 1 Zn", "bonds_broken": "1 Zn–O", "bonds_made": "2 Zn–O"}, "atoms_within_3.5_Å_xyz": "H 0.00 0.00 0.00; Ga 1.26 0.75 0.67; Zn -1.68 0.18 0.50; O -0.20 -2.00 -1.93; O -2.12 1.72 -0.70; O 1.22 0.63 2.49; O 2.87 0.29 -0.13; O -1.76 0.45 2.40; O 1.64 2.54 0.24; O 1.59 0.43 -2.67; Zn 0.10 -3.14 -0.34; Ga 0.23 -0.66 -3.13; O -3.03 -1.14 0.17; O -0.46 -3.09 1.52", "H's_wavenumbers_cm⁻¹": [1736, 969, 570], "formation_energy_eV": {"r²SCAN": 3.14, "HSE06": 3.26, "DD-PBE0": 3.71, "HISS": 3.74, "HSE06, relaxed": 3.27}, "of_which_the_images'_correction_in_r²SCAN_eV": 0.15, "a_lower_form_one_hop_away": {"hop": "from H on metal to a hydroxyl", "barrier_in_r²SCAN_eV": 1.35, "formation_energy_eV": {"r²SCAN": 2.93, "HSE06": 2.99, "DD-PBE0": 3.46, "HISS": 3.54, "HSE06, relaxed": 3.0}}, "to_add_for_a_free_energy_eV": {"for its O, against 0.2 bar of O₂": {"100 °C": -0.39}, "for its H, against 0.05 bar of H₂": {"100 °C": 0.32}, "note": "Those two gases can't be in equilibrium together. In H₂, water sets a far lower potential for O, which wasn't calculated."}}, {"charge": "0", "starting_structures": "10, of which 3 gave electrons to the conduction band", "hydrogen_is": "H on metal", "hydrogen": [{"nearest_O_Å": 2.538, "its_metals": "Zn at 1.68 Å (3 O), Ga at 1.77 Å (3 O)", "Bader_charge_e": -0.41}], "trapped_electrons": {"of_the_highest_filled_level": "Zn with 3 O has 20% (and gains 0.27 e), Ga with 3 O has 20% (and gains 0.48 e), Zn with 3 O has 5% (and gains 0.13 e)", "closest_of_those_metals": "Zn–Ga at 2.71 Å, against 3.10 in the perfect film"}, "from_the_chosen_site_Å": 0.88, "film's_change": {"furthest_move": "O by 0.50 Å", "bonds_broken": "1 Zn–O", "bonds_made": "1 Zn–O"}, "trapped_electrons'_Kohn–Sham_level_eV": {"r²SCAN": -0.32, "HSE06": -0.99, "DD-PBE0": -1.96, "HISS": -1.6, "HSE06, relaxed": -0.97}, "formation_energy_eV": {"r²SCAN": 4.49, "HSE06": 4.44, "DD-PBE0": 4.49, "HISS": 4.69, "HSE06, relaxed": 4.43}}, {"charge": "−1", "starting_structures": "70, of which 32 gave electrons to the conduction band, 7 went to another place or bonding and 2 trapped their charge elsewhere in the film", "hydrogen_is": "H on metal", "hydrogen": [{"nearest_O_Å": 2.437, "its_metals": "Zn at 1.61 Å (3 O), Ga at 1.84 Å (4 O)", "Bader_charge_e": -0.45}], "trapped_electrons": {"of_the_highest_filled_level": "Ga with 3 O has 22% (and gains 0.75 e), Zn with 3 O has 19% (and gains 0.42 e)", "closest_of_those_metals": "Ga–Zn at 2.44 Å, against 3.10 in the perfect film"}, "from_the_chosen_site_Å": 2.0, "film's_change": {"furthest_move": "O by 0.58 Å", "move_over_0.5_Å": "1 O", "bonds_broken": "1 Zn–O", "bonds_made": "2 Zn–O"}, "atoms_within_3.5_Å_xyz": "H 0.00 0.00 0.00; Zn -1.27 -0.82 -0.56; Ga 1.02 -1.34 0.75; O 1.05 2.18 -0.34; O 0.10 -2.46 -0.50; O 0.41 -0.67 2.39; O 2.54 -0.36 0.39; Ga -0.80 2.51 0.32; Zn -1.48 -0.55 2.44; O -2.37 -1.34 1.02; O -2.13 -0.26 -2.19; Ga 2.66 1.52 0.28; O -0.63 2.42 2.22", "H's_wavenumbers_cm⁻¹": [1655, 1057, 620], "trapped_electrons'_Kohn–Sham_level_eV": {"r²SCAN": -0.67, "HSE06": -1.41, "DD-PBE0": -2.38, "HISS": -2.01, "HSE06, relaxed": -1.4}, "formation_energy_eV": {"r²SCAN": 4.31, "HSE06": 3.94, "DD-PBE0": 3.54, "HISS": 3.92, "HSE06, relaxed": 3.91}, "of_which_the_images'_correction_in_r²SCAN_eV": 0.12, "to_add_for_a_free_energy_eV": {"for its O, against 0.2 bar of O₂": {"100 °C": -0.39}, "for its H, against 0.05 bar of H₂": {"100 °C": 0.32}, "note": "Those two gases can't be in equilibrium together. In H₂, water sets a far lower potential for O, which wasn't calculated."}}], "level_(+1/−1)_from_the_conduction_edge_eV": {"r²SCAN": 0.59, "HSE06": 0.34, "DD-PBE0": -0.08, "HISS": 0.09, "HSE06, relaxed": 0.32}, "that_level_with_the_lower_forms_one_hop_away_eV": {"r²SCAN": 0.69, "HSE06": 0.47, "DD-PBE0": 0.04, "HISS": 0.19, "HSE06, relaxed": 0.45}, "stable_charge_at_the_conduction_edge,_before_any_hop": {"r²SCAN": "+1", "HSE06": "+1", "DD-PBE0": "−1", "HISS": "+1", "HSE06, relaxed": "+1"}, "those_methods_agree_on_it": false, "formation_energy_of_this_site's_vacancy_with_no_H,_before_any_settling_elsewhere,_by_charge_eV": {"+2": {"r²SCAN": 4.48, "HSE06": 4.82, "DD-PBE0": 5.76, "HISS": 5.82, "HSE06, relaxed": 4.85}, "0": {"r²SCAN": 3.49, "HSE06": 3.32, "DD-PBE0": 3.37, "HISS": 3.59, "HSE06, relaxed": 3.32}}, "energy_of_filling_it_from_H₂,_for_each_H,_with_electrons_at_the_conduction_edge_eV": {"from charge 0 to +1": {"r²SCAN": -0.35, "HSE06": -0.06, "DD-PBE0": 0.35, "HISS": 0.15, "HSE06, relaxed": -0.04}, "from charge +2 to +1": {"r²SCAN": -1.33, "HSE06": -1.56, "DD-PBE0": -2.05, "HISS": -2.08, "HSE06, relaxed": -1.58}}, "notes": ["At charge 0, in r²SCAN, the highest filled level lies over the conduction edge or within 0.6 eV of it, so in a larger cell the band may take its electrons.", "At charge −1, a start whose charge was trapped further off, and so doesn't count as this defect's, lay 0.3 eV lower in the search.", "In DD-PBE0, the other charge is the stable one after that hop."], "note_on_the_runs": "A run of rough relaxations has up to four, with the time of all and the steps of the longest.", "run_times": ["rough r²SCAN relaxations of a search, in our DFT code, 38 runs (150 atoms): 105 to 897 s each on 4 vCPUs (AMD EPYC, Intel Xeon).", "relaxations with a learned potential, and not DFT, 2 runs (150 atoms): 5 s each on one shared H100.", "r²SCAN relaxation and single point, in our DFT code, 3 runs (150 atoms): 236 to 432 s each on 8 vCPUs (AMD EPYC, Intel Xeon).", "single points in HSE06, DD-PBE0, HISS, with the search for lower states, in our DFT code, 3 runs (150 atoms): 38 to 129 s each on one H100.", "HSE06 relaxation and single point, in our DFT code, 3 runs (150 atoms): 20 to 58 s each on one H100.", "r²SCAN force constants by finite differences, in our DFT code, 3 runs (150 atoms): 133 to 592 s each on 8 vCPUs (AMD EPYC, Intel Xeon).", "the molecule O₂ in each method, in our DFT code (2 atoms): 270 s on 8 vCPUs (AMD EPYC).", "the molecule H₂ in each method, in our DFT code (2 atoms): 46 s on one H200.", "rough r²SCAN relaxations of a search, in our DFT code (150 atoms): 8 s on one H200.", "r²SCAN relaxation and single point, in our DFT code (150 atoms): 10 s on one H200.", "single points in HSE06, DD-PBE0, HISS, with the search for lower states, in our DFT code (150 atoms): 32 s on one H200.", "HSE06 relaxation and single point, in our DFT code (150 atoms): 17 s on one H200.", "single points in r²SCAN, HSE06, DD-PBE0, HISS, with the search for lower states, in our DFT code (150 atoms): 103 s on one H200.", "single points in HSE06, with the search for lower states, in our DFT code (150 atoms): 28 s on one H200."]}